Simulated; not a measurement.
{"formula": "Rb2TlPaF8", "space_group": "I-4m2", "property": "refractive index and optical absorption", "method": {"name": "r²SCAN by independent particles, moved to HSE06's gap, without excitons, local fields, phonons or spin–orbit coupling", "program": "dft", "known_error": "In our tests on 54 crystals with direct gaps over 1.2 eV, it missed the refractive index measured below the gap by 3% on average, while Abbe numbers were about a quarter too high, and absorption near the edge was often only half the measured."}, "notes": ["If p, d or f levels of Tl and Pa form a band edge, spin–orbit coupling mixes them, which can brighten a weak or forbidden transition, though not one that parity forbids. r²SCAN misplaces the f levels of Pa, so the transitions from or to them are unreliable.", "The onsets share the error of HSE06's gap. In our three tests on gaps that end in an empty f level, HSE06 without spin–orbit coupling lay 0 to 1.1 eV above the measured optical gap.", "In our tests on five halides of Tl or Pb, HSE06's gap with the coupling was 0.4 to 1.0 eV narrower than the measured one.", "Coordinates of k are in the reciprocal axes of the conventional cell.", "The remaining notes are on the crystal's structure and ground state.", "Few compounds of Pa have been made, so a missing competing phase is likelier than usual.", "Where empty 5f levels set the gap, that in r²SCAN can be far narrower than a hybrid functional's, and we haven't tested it against measurement.", "With spin–orbit coupling a gap in r²SCAN is usually too narrow, so it needn't be nearer the real one than the gap without."], "caution": "Some of these results are doubtful; see the notes after them.", "values": {"refractive_index_at_long_wavelengths": 1.58, "electronic_permittivity": 2.51, "refractive_index_at_589_nm": 1.6, "refractive_index_at_589_nm_by_polarisation": {"across c": 1.6, "along c": 1.61}, "birefringence_at_long_wavelengths": 0.01, "birefringence_at_589_nm": 0.011, "abbe_number": 39, "onset_of_direct_absorption_at_1_per_μm_eV": 4.93, "onset_above_band_gap_eV": 0.04, "onset_of_direct_absorption_at_10_per_μm_eV": 4.96, "direct_absorption_at_589_nm_per_μm": 0, "efficiency_of_an_ideal_solar_cell_0.5_μm_thick_by_direct_absorption_percent": 0.0}, "structure": {"cell": {"a": 6.173, "c": 12.199}, "sites": [["Rb", "2a", 0, 0, 0], ["Rb", "2c", 0, 0.5, 0.25], ["Tl", "2b", 0, 0, 0.5], ["Pa", "2d", 0, 0.5, 0.75], ["F", "16j", 0.2073, 0.2927, 0.855]], "relaxed_in": "r²SCAN", "starting_structure": "a calculated one from the Alexandria database"}, "ground_state": {"method": "r²SCAN", "program": "dft", "energy_above_hull_meV_per_atom": 5, "magnetic_order": "none"}, "notes_on_the_results": {"notes": ["Every transition is moved up by 1.07 eV, which makes the least direct gap 4.93 eV, as in HSE06. The band gap in HSE06 is 4.89 eV, and without phonons nothing is absorbed between the two.", "The transition across r²SCAN's least direct gap, at the zone-boundary point k = (0.5, 0.5, 0.5), is weak: its Kane energy 2|p|²/m is 0.35 eV, as a mean over polarisations (0.22 across c and 0.61 along c). That is summed over the 2 transitions within about 0.03 eV of the lowest. The first transition at that point whose mean Kane energy is 1 eV or more lies 2.36 eV higher. But absorption is strong just above that gap, so the transition across the least direct gap doesn't describe the edge.", "Up to 12 eV, the mean ε₂, smoothed by 0.1 eV, has 7 peaks, of which the lowest in energy and the most prominent are 1.4 at 5.1 eV, 2.1 at 6.9 eV, 3.5 at 8.4 eV and 2.6 at 9.8 eV.", "Spin–orbit coupling, which is left out, narrows the least direct gap by 0.21 eV, and may move the onsets by as much."]}, "run_times": {"this_property": ["HSE06 single point with band energies (12 atoms, 3×3×3 k-mesh, bands at 4 k-points): 39 s on 16 vCPUs (Intel Xeon).", "r²SCAN single point with independent-particle optics (12 atoms, 75 k-points, 108 bands, k·p interpolation between the k-points): 65 s on 4 vCPUs (Intel Xeon).", "r²SCAN single point with independent-particle optics (12 atoms, 75 k-points, 1 k-point for the optics, 37 empty bands): 29 s on 4 vCPUs (Intel Xeon).", "Together these used 17 vCPU-minutes."]}}